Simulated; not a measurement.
{"formula": "CsCuUSe3", "space_group": "Cmcm", "property": "electric field gradients and quadrupole couplings", "method": {"name": "r²SCAN+rVV10", "program": "dft", "known_error": "In our tests on 74 crystals, none a known magnet or with a U, 83 quadrupole couplings lay typically 10% from the measured ones, but small ones can be far off, and in four salts with nearly degenerate d orbitals Fe's Mössbauer splittings were mostly 1.6 to 3 times too large."}, "notes": ["The gradients are for atoms at rest. Vzz is the tensor's principal value of largest size. A coupling is the size of eQVzz/h, for the isotope's tabulated quadrupole moment Q (Stone, IAEA, INDC(NDS)-0833, 2021). A site's number counts its element's sites in the structure's order.", "Spin–orbit coupling is left out, which can move the gradients at and beside U. In our tests it moved some heavy elements' by next to nothing, and Bi's in Bi₂Se₃ by over half.", "The gradients are those of the magnetic state, whose order, uneven filling of the orbitals or slight distortion can give a site a gradient or an asymmetry that the structure's symmetry forbids. Where it makes a site's atoms differ, the largest is given. An NQR line leaves out the hyperfine field of that order, which would split it.", "The remaining notes are on the crystal's structure and ground state.", "A partly filled 5f shell has several states in r²SCAN, and a calculation can end in one that is up to 0.1 eV per atom above the lowest, with another gap and another ranking of the magnetic orders.", "The ground state's moments on uranium are the spins alone, without the orbital moments that spin–orbit coupling brings. The real moments on uranium, and their order, may be quite different, or they may vanish.", "r²SCAN puts the filled 5f levels of uranium too high and the empty ones too low, so the real gap may be much wider than r²SCAN's.", "With spin–orbit coupling a gap in r²SCAN+rVV10 is usually too narrow, so it needn't be nearer the real one than the gap without.", "r²SCAN+rVV10 can choose the wrong magnetic order, or give one to a crystal that really has none."], "caution": "Some of these results are doubtful; see the notes after them.", "values": {"sites": {"Cs": {"Vzz_1e21_V_per_m2": 6.1, "asymmetry": 0.71, "isotope": "133Cs", "quadrupole_coupling_size_MHz": 0.506, "highest_NQR_line_MHz": 0.103}, "Cu": {"Vzz_1e21_V_per_m2": -0.58, "asymmetry": 0.47, "Vzz_axis": "along a", "isotope": "63Cu", "quadrupole_coupling_size_MHz": 3.09, "highest_NQR_line_MHz": 1.6}, "U": {"Vzz_1e21_V_per_m2": null}, "Se1": {"Vzz_1e21_V_per_m2": 10.6, "asymmetry": 0.71}, "Se2": {"Vzz_1e21_V_per_m2": 11.3, "asymmetry": 0.09}}}, "structure": {"cell": {"a": 4.11, "b": 15.735, "c": 10.737}, "sites": [["Cs", "4c", 0, 0.259, 0.25], ["Cu", "4c", 0, 0.5358, 0.25], ["U", "4a", 0, 0, 0], ["Se", "4c", 0, 0.9456, 0.25], ["Se", "8f", 0, 0.3808, 0.5603]], "relaxed_in": "r²SCAN+rVV10", "starting_structure": "a measured one from the Crystallography Open Database"}, "ground_state": {"method": "r²SCAN+rVV10", "program": "dft", "energy_above_hull_meV_per_atom": 0, "magnetic_order": "ferromagnetic", "kind_of_order_is_decided_in_this_method": false}, "notes_on_the_results": {"notes": ["In 10²¹ V/m², Vzz comes out as −9.48 (asymmetry 0.83) at U. That isn't given as a value, since the f shell may be partly filled, and this calculation can't be relied on for which of its orbitals are filled.", "By Löwdin's projections, Cu's d orbitals hold 9.75 electrons, and dxy + dx²−y² − (dxz + dyz)/2 − dz² is −0.03, with z along the axis of Vzz. These counts move charge from anions to cations, so they compare only between sites with like neighbours, and to about 0.03 electron. A positive imbalance makes Vzz more positive, but uneven p orbitals, which aren't counted, often outweigh it.", "Where the asymmetry is near 1, Vzz's sign and axis say little.", "The remaining notes are on the crystal's structure and ground state.", "The magnetic order is undecided, since the lowest states are too close to rank with confidence."]}, "run_times": {"this_property": ["r²SCAN+rVV10 single point with electric field gradients (12 atoms, 120 k-points, spin-polarised): 3.2 min on 16 vCPUs (AMD EPYC).", "r²SCAN+rVV10 single point (12 atoms, 120 k-points, spin-polarised): 2.9 min on 16 vCPUs (AMD EPYC).", "Together these used 98 vCPU-minutes."]}}